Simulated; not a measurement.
{"formula": "Y2Rh5Ga2Bi", "space_group": "P4/mbm", "property": "Bader charges", "method": {"name": "r²SCAN, with Bader's analysis of the density", "program": "our DFT code", "known_error": "In our tests on over 100 crystals, our DFT code's and VASP's mean charges of an element differed by 0.01 e in the median, and by about 0.3 e at most, in perchlorates, where our DFT code's match a calculation with all the electrons."}, "notes": ["Sites are numbered by element in the order of the structure's list, and are given only where an element's atoms differ by 0.05 e or more.", "A Bader charge is not an oxidation state: in a salt it's usually smaller, and in an alloy it also counts how the atoms share the space.", "Our own script averages the atoms' charges, and gives any maximum of the density on a bond between two like atoms of a non-metal or metalloid to those atoms.", "Electrons between the atoms, as in an electride, count as an atom's unless the density has a maximum there.", "The values leave out spin–orbit coupling."], "values": {"mean_charges_e": {"Y": 1.75, "Rh": -0.82, "Ga": 0.22, "Bi": 0.17}, "charges_of_unlike_sites_e": {"Rh1": -0.9, "Rh2": -0.8}, "mean_basin_volumes_Å3": {"Y": 14.5, "Rh": 19.8, "Ga": 12.3, "Bi": 21.9}}, "structure": {"cell": {"a": 9.79, "c": 3.647}, "sites": [["Y", "4g", 0.1759, 0.6759, 0], ["Rh", "2c", 0, 0.5, 0.5], ["Rh", "8j", 0.0703, 0.2137, 0.5], ["Ga", "4g", 0.3797, 0.8797, 0], ["Bi", "2a", 0, 0, 0]], "relaxed_in": "r²SCAN", "starting_structure": "a calculated one from the Alexandria database"}, "ground_state": {"method": "r²SCAN", "program": "our DFT code", "energy_above_hull_meV_per_atom": 0, "magnetic_order": "none"}, "run_times": {"this_property": ["Our DFT code, r²SCAN single point with Bader charges (20 atoms, 252 k-points): 25 s on 16 vCPUs (Intel Xeon)."]}}